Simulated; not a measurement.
{"formula": "Ca2MgAg", "space_group": "Amm2", "property": "plasma frequency and Fermi velocity", "method": {"name": "r²SCAN", "program": "The DFT code and BoltzTraP2 26.3.1", "known_error": "In our tests on 28 metals, its plasma frequencies missed the measured ones by 13% in the median and were mostly too high, most of all in the magnets Fe and FeSn, at 1.7 and 2.6 times the measured."}, "notes": ["BoltzTraP2 interpolated the bands from 770 irreducible k-points. The sums over the Fermi surface are at 300 K, without spin–orbit coupling. The plasma frequency is Drude's, unscreened. All electrons are taken to have one mean free path λ, which isn't calculated. Correlations that make electrons heavier are left out."], "values": {"plasma_frequency_eV": 4.88, "rms_fermi_velocity_1e5_m_per_s": 6.28, "resistivity_times_mean_free_path_1e-16_ohm_m2": 13.9, "lowest_plasma_frequency_eV": 4.41, "highest_plasma_frequency_eV": 5.6, "resistivity_times_mean_free_path_along_best_axis_1e-16_ohm_m2": 11.0, "resistivity_times_mean_free_path_along_worst_axis_1e-16_ohm_m2": 16.1}, "structure": {"cell": {"a": 4.653, "b": 4.268, "c": 11.999}, "sites": [["Ca", "2a", 0, 0, 0], ["Ca", "2b", 0.5, 0, 0.2993], ["Mg", "2a", 0, 0, 0.7107], ["Ag", "2b", 0.5, 0, 0.5799]], "relaxed_in": "r²SCAN", "starting_structure": "a calculated one from the Open Quantum Materials Database"}, "ground_state": {"method": "r²SCAN", "program": "dft", "energy_above_hull_meV_per_atom": 74, "magnetic_order": "none"}, "notes_on_the_results": {"notes": ["The plasma frequency is 5.60 eV along a, 4.56 along c and 4.41 along b, with a root mean square of 4.88. On their own k-mesh, these sums have 0.69 states per eV and atom at the Fermi level.", "The resistivity times λ is 11.0 × 10⁻¹⁶ Ω m² along a, 16.0 along b and 16.1 along c, with a harmonic mean of 13.9."]}, "run_times": {"this_property": ["r²SCAN single point with band energies, 4 runs (4 atoms, 420 k-points): from 20 s (bands at 122 k-points) to 36 s (bands at 320 k-points) on 4 vCPUs (Intel Xeon), summing to 2.0 min.", "r²SCAN single point with band energies (4 atoms, 420 k-points, bands at 770 k-points): 11 s on 16 vCPUs (Intel Xeon).", "BoltzTraP2, band interpolation and Boltzmann transport, 3 runs (4 atoms, 4 bands): from 9 s (122 irreducible k-points) to 9 s (770 irreducible k-points) on 4 vCPUs (Intel Xeon), summing to 27 s.", "Together these used 13 vCPU-minutes."]}}